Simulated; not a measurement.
{"formula": "Li3La2NpSe6", "space_group": "C2/m", "property": "magnetic ground state among collinear orders", "method": {"name": "r²SCAN+rVV10", "program": "dft", "known_error": "On compounds of Ce, Yb and the actinides in our tests, it told rightly whether a magnet has a net moment or is an antiferromagnet in 29 of 41, and gave moments to 30 of 43 that have no magnetic order."}, "notes": ["The moments are spins alone, and a site's is that within a sphere whose radius is about 0.4 of its atom's shortest bond.", "The values with spin–orbit coupling rest on a further run, with no atom moved and the spins started along c. All the others leave it out. A small change in an actinide's spin doesn't show that the coupling matters little.", "A partly filled 5f shell has several states in r²SCAN, and a calculation can end in one that is up to 0.1 eV per atom above the lowest, with another gap and another ranking of the magnetic orders.", "The moments on neptunium are the spins alone, without the orbital moment, which opposes the spin and is usually as large or larger. The real moments on neptunium, and their order, may be quite different, or they may vanish.", "r²SCAN puts the filled 5f levels of neptunium too high and the empty ones too low, so the real gap may be much wider than r²SCAN's.", "With spin–orbit coupling a gap in r²SCAN+rVV10 is usually too narrow, so it needn't be nearer the real one than the gap without."], "caution": "Some of these results are doubtful; see the notes after them.", "values": {"magnetic_order": "antiferromagnetic", "kind_of_order_is_decided_in_this_method": true, "net_moment_μB_per_formula_unit": 0.0, "site_moments_μB": {"Np": [3.69, -3.69]}, "with_spin_orbit": {"sizes_of_spin_moments_μB": {"Np": 3.55}}, "without_it_on_the_same_k_points": {"sizes_of_spin_moments_μB": {"Np": 3.69}}, "list_of_orders": [{"order": "the ground state's order (spins opposed in none of the Np–Np pairs at 6.89 Å and 2/3 at 7.36 Å)", "energy_meV_per_magnetic_atom": -0.8}, {"order": "spins opposed in all of the Np–Np pairs at 6.89 Å and 2/3 at 7.36 Å", "energy_meV_per_magnetic_atom": -0.7}, {"order": "parallel spins", "energy_meV_per_magnetic_atom": 0}, {"order": "spins opposed in all of the Np–Np pairs at 6.89 Å and none at 7.36 Å", "energy_meV_per_magnetic_atom": 1.2}]}, "structure": {"cell": {"a": 7.353, "b": 12.75, "c": 6.886, "beta": 110.73}, "sites": [["Li", "2a", 0, 0, 0], ["Li", "4g", 0, 0.3391, 0], ["La", "4h", 0, 0.1671, 0.5], ["Np", "2d", 0, 0.5, 0.5], ["Se", "4i", 0.2584, 0, 0.7595], ["Se", "8j", 0.2503, 0.3364, 0.7613]], "relaxed_in": "r²SCAN+rVV10", "starting_structure": "a calculated one from the Alexandria database"}, "ground_state": {"method": "r²SCAN+rVV10", "program": "dft", "energy_above_hull_meV_per_atom": 32}, "notes_on_the_results": {"notes": ["By their coarse meshes of k-points, the list's energies can be several meV off.", "Spins are parallel out to 6.89 Å, and opposed in 2/3 of the Np–Np pairs at 7.36 Å and in all at 8.10 Å. The spins form alternating (110) layers, 6.1 Å apart. With its spins parallel, the net moment is 4.00 μB per formula unit, which counts the spin outside the spheres too.", "This is the lowest state found from six collinear starts. The list's distances and energies, per Np, are from rougher runs with fewer k-points, on the structure relaxed from parallel spins. With the full k-points, and relaxed only where that promised a gain, this state lies 0.6 meV per Np below parallel spins. Relaxing this order promised next to no gain, so its structure is the one to which the parallel start relaxed.", "The ground state's band edges weren't searched for again with spin–orbit coupling, so its gap with that may be too wide.", "A run with spin–orbit coupling can settle in several states, so it was started both afresh and from the saved density of a run without the coupling. The start from the density gives the values with the coupling, since it ended 17 meV per Np atom below the fresh start, which had a gap of 0.81 eV. These starts can't rule out a still lower state. Each run that read the density was on the DFT code, and its time includes a repeat of the run that saved it."]}}